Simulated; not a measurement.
{"formula": "Ba2HoInSe5", "space_group": "Cmc2_1", "property": "effective masses", "method": {"name": "r²SCAN+rVV10 without spin–orbit coupling or phonons, as the bare bands' conductivity masses, averaged over each edge's carriers at 300 K", "program": "Our DFT code and BoltzTraP2 26.3.1", "known_error": "We have no test with 4f electrons in the core, and in our tests against HSE06 with spin–orbit coupling, r²SCAN's mean masses were 8% off for the electrons of 12 semiconductors and 13% off for the holes of nine, which were mostly too light."}, "notes": ["A carrier's mass is the harmonic mean over directions.", "The distance to the next band is the least at one k-point, among the states within 0.1 eV of the edge.", "Spin–orbit coupling on its heavy atoms can change the masses markedly.", "Real 4f levels, which are left out, can lie within the gap, and then take the place of a band edge.", "The remaining notes are on the crystal's structure and ground state.", "Ho is calculated as trivalent, with its 4f electrons held in the core, so their moment and levels are left out. Its PAW file is pslibrary's, regenerated with an added f projector that was set by agreement with VASP.", "The gap in r²SCAN+rVV10 is typically 20 to 30% too narrow, by our tests."], "values": {"electron_mass_mₑ": 0.27, "electron_masses_by_direction_mₑ": {"along a": 0.18, "along c": 0.28, "along b": 0.51}, "electron_density_of_states_mass_mₑ": 0.28, "effective_density_of_conduction_states_at_300_K_per_cm3": 3.7e+18, "conduction_bottom_at": "Γ", "distance_to_the_next_conduction_band_eV": 0.5, "hole_mass_mₑ": 1.0, "hole_masses_by_direction_mₑ": {"along b": 0.5, "along c": 2.3, "along a": 2.4}, "hole_density_of_states_mass_mₑ": 1.3, "effective_density_of_valence_states_at_300_K_per_cm3": 3.6e+19, "valence_top_at": "Γ", "distance_to_the_next_valence_band_eV": 0.01}, "structure": {"cell": {"a": 4.256, "b": 18.779, "c": 13.309}, "sites": [["Ba", "4a", 0, 0.1175, 0], ["Ba", "4a", 0, 0.1329, 0.3686], ["Ho", "4a", 0, 0.2109, 0.6643], ["In", "4a", 0, 0.448, 0.2446], ["Se", "4a", 0, 0.0506, 0.6308], ["Se", "4a", 0, 0.2911, 0.0255], ["Se", "4a", 0, 0.3125, 0.3121], ["Se", "4a", 0, 0.356, 0.6815], ["Se", "4a", 0, 0.495, 0.9161]], "relaxed_in": "r²SCAN+rVV10", "starting_structure": "a calculated one from the Open Quantum Materials Database"}, "ground_state": {"method": "r²SCAN+rVV10", "program": "our DFT code", "energy_above_hull_meV_per_atom": 0, "magnetic_order_without_4f_moments": "none"}, "run_times": {"this_property": ["Our DFT code, r²SCAN+rVV10 single point with band energies, 6 runs (18 atoms, 20 k-points): from 24 s (bands at 28 k-points) to 2.4 min (bands at 320 k-points) on 16 vCPUs (AMD EPYC), summing to 7.6 min.", "BoltzTraP2, band interpolation and Boltzmann transport (18 atoms, 8 bands, 336 irreducible k-points): 10 s on 4 vCPUs (Intel Xeon).", "Together these used 2.0 vCPU-hours."]}}